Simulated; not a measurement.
{"material": "amorphous SnO₂", "defect": "Si in place of Sn", "method": "These results are calculated by density functional theory, in the hybrid HSE06 unless a key names another functional. The film is modelled by 6 periodic cells, with no surface, which were chosen from 8 for a low energy and a wide gap. First the learned potential PET-MAD-S 1.6 quenched them from the melt at about 60 K/ps, with springs to keep hot anions from pairing. r²SCAN then aged each by keeping whichever of over 100 local disturbances lowered it, and r²SCAN+rVV10 relaxed it to zero stress. Plain r²SCAN then relaxed its atoms once more. Each site is a random Sn atom of a cell. The film only relaxes about the defect, and isn't melted or annealed with it, so an impurity that was there during growth may be bonded otherwise. Our plane-wave PAW DFT code relaxed each charge at fixed volume and spin, first in r²SCAN (500 eV) from distorted starts and from the neighbouring charges' structures, and then in HSE06 (450 eV) from the best of those, at the k-point (¼, ¼, ¼), with Γ too for the band edges. Spin–orbit coupling and zero-point motion are left out. Charged cells have Kumagai and Oba's correction, and vertical levels that of Gake et al., both in our own code, with the film's dielectric constants from perturbation theory in r²SCAN, at Γ in one to three of its cells.", "known_error": "In our tests, mostly on vacancies, H and main-group guests in oxides and nitrides, a site's thermodynamic level in HSE06 moved by 0.05 eV in VASP at the same structures (root mean square), by 0.2 in a cell four times as large, and by 0.2 with 60% more starts, which moved a mean of six sites by 0.1. Most hardly moved, and a few by 1 eV or more. Those starts moved HSE06's vertical levels by 0.4 eV, and formation energies in both HSE06 and r²SCAN by 0.2, apart from two sites in Si₃N₄. Where we compared them, HSE06's gaps of such cells lay from about 1.5 eV under measured ones (SiO₂ and AlN) to about 1 over (Nb₂O₅), so whether a level near an edge is in a real film's gap isn't settled.", "check_against_measurements": "In HSE06, eleven vertical levels in amorphous oxides were 0.9 eV from measured absorption, photoemission and detrapping energies (root mean square), which misses our bar of 0.6, though an absorption also has the attraction that these leave out. The error in a change was 1.2 eV, against 2.1 for predicting none. HSE06's thermodynamic levels in two silicate glasses failed against redox potentials in melts: under 80% of pairs were in order, and changes were worse than predicting none. A melt compensates each charge and these cells don't, and the errors follow the defect's charge, by about 1 eV for each unit.", "definitions": "A level is the Fermi level at which two relaxed charges are equal in energy, whatever barrier lies between them. A vertical level keeps the atoms of its first charge, and has no attraction between electron and hole. Each method's edges are its own highest filled and lowest empty levels of the same cell with nothing added. They can be tail states, and they and the film's own traps can lie on the miscoordinated atoms that a fast quench leaves. U is the level at which a charge gains an electron less that at which it loses one. It is given only at sites where every carrier is on or beside the defect, and the spin on the Si changes in both steps with no bond between anions made or broken, so its mean needn't be the difference of the mean levels. A carrier counts as spread if under about half of it lies in a sphere of 15 atoms' volume. So small a cell can't hold a shallow, hydrogen-like state. A state with no unpaired electron is spin-restricted. Each method has its own state of each charge, which is the lowest that it found, except that one with a spread carrier has to be 0.7 eV lower to count, and one with a carrier trapped elsewhere 0.5 eV. Charges that weren't tried can be lower, as the film itself can trap further carriers. A bond is any contact within 0.45 Å of the covalent radii's sum that no third atom bridges at over 80°. Formation energies have the Fermi level at the method's own valence edge, and exchange atoms with Si and grey Sn. They leave out what the glass itself gained, where undoing the defect shows a gain. If the Si held all the change, its formal valence would be the charge plus 4. An atom's spin or share is that in its Voronoi cell.", "charges_tried": ["+1", "0", "−1", "−2"], "site": "1 of 6", "place_angstrom": [5.54, 10.44, 5.61], "bonds_of_the_Sn_that_was_there_in_r2scan": "O at 1.99, O at 2.04, O at 2.07, O at 2.10, O at 2.22, O at 2.25 Å", "the_host_cells_atoms_by_number_of_bonds_in_r2scan": {"O": {"2": 5, "3": 62, "4": 3}, "Sn": {"5": 4, "6": 29, "7": 2}}, "structure_before_relaxing_made_from_the_r2scan_host": {"lattice_angstrom": [[10.602, -0.053, 0.239], [-0.054, 11.12, -0.264], [0.242, -0.263, 10.924]], "positions_angstrom": {"O1": [1.65, 2.74, 5.68], "O2": [2.66, 5.49, 4.96], "O3": [7.41, 0.37, 5.89], "O4": [7.92, 1.94, 10.71], "O5": [7.89, 7.02, 9.37], "O6": [4.14, 10.23, 9.63], "O7": [2.91, 3.25, 3.35], "O8": [1.44, 6.96, 2.18], "O9": [3.65, 5.37, 1.95], "O10": [7.03, 9.07, 6.51], "O11": [3.47, 8.07, 3.47], "O12": [10.65, 2.33, 10.8], "O13": [3.92, 4.09, 7.29], "O14": [6.04, 5.16, 8.95], "O15": [4.78, 7.56, 8.81], "O16": [5.11, 10.48, 3.61], "O17": [9.92, 7.52, 5.98], "O18": [1.2, 3.6, 8.35], "O19": [5.1, 0.08, 7.73], "O20": [2.6, 2.43, 0.7], "O21": [1.76, 8.04, 5.67], "O22": [6.8, 9.24, 9.36], "O23": [4.66, 9.25, 1.39], "O24": [6.0, 4.23, 0.2], "O25": [6.29, 0.24, 0.86], "O26": [1.23, 9.69, 3.37], "O27": [10.28, 8.67, 0.26], "O28": [3.11, 0.75, 3.04], "O29": [4.24, 9.07, 6.22], "O30": [2.21, -0.26, 6.39], "O31": [0.73, 4.78, 10.64], "O32": [10.18, 0.69, 7.74], "O33": [8.98, 3.09, 8.54], "O34": [6.59, 1.6, 3.68], "O35": [6.72, 6.08, 1.84], "O36": [3.02, 1.63, 8.25], "O37": [5.17, 6.5, 6.67], "O38": [0.28, 1.32, 3.95], "O39": [4.67, 1.36, 5.63], "O40": [7.97, 6.03, 4.22], "O41": [9.54, 6.23, 1.57], "O42": [0.48, 0.4, 1.63], "O43": [7.64, 8.59, 0.93], "O44": [5.81, 3.66, 4.88], "O45": [5.17, 2.55, 1.91], "O46": [4.93, 7.05, 0.31], "O47": [6.6, 2.84, 7.31], "O48": [5.47, 1.95, 9.53], "O49": [8.61, 4.67, 10.46], "O50": [2.73, 6.84, 10.25], "O51": [7.82, 0.35, 8.64], "O52": [9.52, 8.58, 3.3], "O53": [3.47, 4.07, 9.98], "O54": [8.45, 3.22, 2.33], "O55": [2.49, 6.27, 7.48], "O56": [9.6, 10.63, 10.35], "O57": [7.67, 5.95, 6.82], "O58": [8.22, 11.07, 2.39], "O59": [10.66, 5.15, 7.08], "O60": [10.64, 6.65, 9.26], "O61": [1.75, 9.07, 8.59], "O62": [0.66, 3.79, 2.19], "O63": [6.53, 8.31, 3.24], "O64": [2.26, 9.52, 0.71], "O65": [1.62, 0.42, 9.66], "O66": [8.85, 3.56, 5.44], "O67": [9.93, 10.46, 5.32], "O68": [9.52, 8.97, 8.14], "O69": [0.2, 5.81, 4.02], "O70": [4.99, 6.31, 4.19], "Sn71": [1.95, 5.13, 3.09], "Sn72": [6.92, 5.88, 10.75], "Sn73": [9.34, 5.52, 5.63], "Sn74": [7.15, 1.9, 1.73], "Sn75": [8.64, 10.34, 6.86], "Sn76": [3.64, 7.3, 5.5], "Sn77": [6.51, 9.97, 2.09], "Sn78": [0.96, 10.14, 10.61], "Sn79": [3.13, 9.88, 2.65], "Sn80": [7.07, 3.28, 9.33], "Sn81": [10.19, 4.69, 9.04], "Sn82": [4.15, 3.81, 0.77], "Sn83": [4.93, 7.07, 2.36], "Sn84": [4.71, 2.22, 7.49], "Sn85": [6.59, 7.56, 7.84], "Sn86": [0.79, 0.98, 5.91], "Sn87": [2.92, 10.64, 7.94], "Sn88": [4.02, 8.39, 10.51], "Sn89": [3.98, 5.65, 8.75], "Sn90": [6.33, 5.49, 5.34], "Sn91": [4.56, 2.13, 3.8], "Sn92": [0.55, 7.86, 4.03], "Sn93": [9.67, 4.19, 1.18], "Sn94": [8.71, 8.8, 10.06], "Sn95": [9.99, 10.62, 3.24], "Sn96": [6.08, -0.03, 9.67], "Sn97": [1.54, 1.96, 2.46], "Sn98": [2.0, 2.49, 9.81], "Sn99": [9.46, 1.25, 9.55], "Sn100": [8.16, 7.27, 2.6], "Sn101": [7.34, 2.36, 5.42], "Sn102": [0.69, 6.99, 0.25], "Sn103": [2.0, 4.42, 6.6], "Sn104": [0.64, 7.77, 7.4], "Si105": [5.54, 10.44, 5.61]}}, "gap_in_hse06_ev": 2.41, "gap_in_r2scan_ev": 1.31, "levels": [{"charges": "+1/0", "above_valence_edge_in_hse06_ev": 0.99, "below_conduction_edge_in_hse06_ev": 1.42, "above_valence_edge_in_r2scan_ev": 0.24, "notes_on_hse06": ["Here a carrier lies mainly on the film's atoms beyond the defect's first neighbours at charge +1, in a trap that the film has anyway or that the defect made."]}, {"charges": "0/−1", "above_valence_edge_in_hse06_ev": 3.42, "below_conduction_edge_in_hse06_ev": -1.0, "above_valence_edge_in_r2scan_ev": 2.33, "notes_on_hse06": ["Here it lies above the conduction edge, so charge −1 is at best metastable.", "Here a carrier lies mainly on the film's atoms beyond the defect's first neighbours at charge −1, in a trap that the film has anyway or that the defect made."]}, {"charges": "−1/−2", "above_valence_edge_in_hse06_ev": 2.34, "below_conduction_edge_in_hse06_ev": 0.07, "above_valence_edge_in_r2scan_ev": 1.59, "notes_on_hse06": ["Here neither charge is the lowest anywhere in the gap.", "Here a carrier lies mainly on the film's atoms beyond the defect's first neighbours at charge −1 and −2, in a trap that the film has anyway or that the defect made."]}, {"charges": "0/−2", "above_valence_edge_in_hse06_ev": 2.88, "below_conduction_edge_in_hse06_ev": -0.47, "above_valence_edge_in_r2scan_ev": 1.96, "notes_on_hse06": ["Here it lies above the conduction edge, so charge −2 is at best metastable.", "Here a carrier lies mainly on the film's atoms beyond the defect's first neighbours at charge −2, in a trap that the film has anyway or that the defect made."]}], "states_in_hse06": [{"charge": "+1", "unpaired_electrons": 1, "carriers": "some trapped elsewhere in the film", "lowest_of_the_charges_tried_at_fermi_levels": "below 0.99 eV", "formation_energy_in_r2scan_ev": -2.77, "correction_included_in_hse06_ev": -0.06, "bonds_of_the_added_Si": "O at 1.61, O at 1.63, O at 1.64, O at 1.69 Å", "atoms_with_most_spin": [{"atom": "O10", "spin": 0.69, "from_the_added_atom_angstrom": 3.1, "bonds": "Sn at 2.03, Sn at 2.04 Å"}, {"atom": "O3", "spin": 0.26, "from_the_added_atom_angstrom": 1.6, "bonds": "Si at 1.63, Sn at 2.03 Å"}], "other_minima": [{"uncorrected_energy_over_this_in_hse06_ev": 0.61, "unpaired_electrons": 1, "carriers": "on or beside the defect"}], "unpaired_electrons_tried_in_either_method": [1], "starts": {"HSE06": 4, "r²SCAN": 23}, "largest_force_ev_per_angstrom": 0.029, "relaxed_positions_of_atoms_that_moved_over_0.15_angstrom": {"O1": [1.04, 3.03, 5.88], "O3": [7.11, -1.11, 5.88], "O4": [7.77, 2.19, 10.19], "O5": [7.8, 7.01, 9.77], "O6": [4.37, 10.06, 9.25], "O7": [2.5, 3.54, 2.96], "O8": [1.41, 7.3, 2.3], "O9": [3.56, 5.64, 1.94], "O10": [7.58, 8.01, 6.5], "O11": [3.66, 8.13, 3.47], "O12": [10.52, 2.46, 10.74], "O13": [3.76, 4.08, 7.43], "O14": [6.15, 5.05, 9.07], "O15": [4.84, 7.3, 8.85], "O16": [4.87, 10.72, 4.21], "O17": [10.03, 7.83, 6.0], "O18": [1.18, 4.03, 8.57], "O19": [5.17, 0.06, 7.15], "O20": [2.19, 2.5, 0.67], "O21": [1.97, 7.97, 5.69], "O22": [7.1, 9.2, 8.8], "O23": [4.54, 9.65, 1.23], "O24": [5.68, 4.1, 0.41], "O25": [6.34, 0.31, 0.14], "O26": [1.27, 9.78, 3.57], "O29": [4.73, 8.74, 6.11], "O31": [1.18, 4.79, 11.85], "O32": [11.05, 1.19, 8.37], "O33": [9.01, 3.12, 8.18], "O34": [6.45, 0.84, 2.61], "O35": [6.83, 6.1, 1.95], "O37": [5.55, 6.07, 6.58], "O38": [0.68, 1.23, 4.22], "O39": [3.91, 2.22, 5.31], "O40": [7.84, 6.34, 4.4], "O41": [9.44, 6.37, 1.58], "O42": [0.26, 0.35, 1.85], "O43": [7.88, 9.07, 0.99], "O44": [6.36, 3.08, 4.05], "O45": [4.71, 2.4, 1.88], "O46": [5.12, 7.27, 0.43], "O47": [6.29, 3.32, 6.73], "O48": [5.67, 1.88, 8.85], "O49": [8.77, 4.65, 10.48], "O51": [8.1, 0.3, 8.18], "O52": [9.5, 8.79, 3.46], "O53": [3.42, 3.96, 10.07], "O54": [7.99, 3.2, 1.87], "O55": [2.67, 6.35, 7.46], "O57": [8.31, 5.71, 7.49], "O58": [8.49, 11.91, 3.73], "O59": [10.84, 5.58, 7.01], "O60": [10.82, 6.5, 9.47], "O61": [1.93, 8.93, 8.64], "O62": [-0.31, 3.25, 2.62], "O63": [6.42, 8.54, 2.97], "O65": [1.93, 0.31, 10.01], "O66": [8.47, 4.05, 5.24], "O67": [10.01, 10.69, 5.78], "O68": [9.79, 8.82, 8.27], "O69": [0.1, 5.97, 3.99], "O70": [5.1, 6.01, 4.18], "Sn71": [1.78, 5.38, 2.99], "Sn72": [6.92, 5.59, 10.93], "Sn73": [9.3, 5.89, 5.68], "Sn74": [6.47, 2.23, 0.95], "Sn75": [8.65, 9.71, 6.84], "Sn76": [3.85, 7.06, 5.52], "Sn77": [6.39, 10.14, 1.64], "Sn78": [0.83, 10.22, 10.83], "Sn80": [7.07, 3.32, 8.58], "Sn81": [9.91, 4.86, 8.75], "Sn82": [3.68, 3.87, 1.05], "Sn84": [4.59, 2.22, 7.12], "Sn85": [6.68, 7.01, 8.02], "Sn86": [0.96, 1.11, 6.2], "Sn87": [2.79, 10.65, 8.1], "Sn89": [3.81, 5.54, 8.93], "Sn90": [6.42, 4.8, 5.18], "Sn91": [4.83, 1.55, 3.73], "Sn92": [0.65, 7.98, 4.13], "Sn95": [10.06, 10.75, 3.68], "Sn96": [6.22, -0.12, 9.06], "Sn98": [1.83, 2.44, 9.65], "Sn99": [9.4, 1.31, 9.42], "Sn100": [8.15, 7.48, 2.7], "Sn101": [8.44, 2.69, 3.78], "Sn104": [0.9, 7.66, 7.49], "Si105": [5.42, 10.1, 5.62]}}, {"charge": "0", "unpaired_electrons": 0, "lowest_of_the_charges_tried_at_fermi_levels": "above 0.99 eV", "formation_energy_in_r2scan_ev": -2.53, "bonds_of_the_added_Si": "O at 1.61, O at 1.61, O at 1.64, O at 1.70 Å", "unpaired_electrons_tried_in_either_method": [0], "starts": {"HSE06": 1, "r²SCAN": 15}, "largest_force_ev_per_angstrom": 0.024, "relaxed_positions_of_atoms_that_moved_over_0.15_angstrom": {"O1": [1.03, 3.03, 5.9], "O3": [7.2, -1.06, 5.82], "O4": [7.78, 2.24, 10.16], "O5": [7.79, 7.0, 9.76], "O6": [4.42, 10.08, 9.23], "O7": [2.51, 3.55, 2.98], "O8": [1.41, 7.29, 2.3], "O9": [3.52, 5.64, 1.95], "O10": [7.88, 7.67, 6.7], "O11": [3.67, 8.14, 3.44], "O12": [10.54, 2.46, 10.74], "O13": [3.74, 4.07, 7.42], "O14": [6.06, 5.03, 9.09], "O15": [4.81, 7.3, 8.8], "O16": [4.93, 10.73, 4.18], "O17": [10.14, 7.99, 5.98], "O18": [1.19, 4.02, 8.56], "O19": [5.22, 0.05, 7.11], "O20": [2.17, 2.49, 0.7], "O21": [2.05, 7.97, 5.7], "O22": [7.13, 9.18, 8.72], "O23": [4.52, 9.67, 1.17], "O24": [5.67, 4.13, 0.47], "O25": [6.36, 0.32, 0.08], "O26": [1.29, 9.8, 3.57], "O29": [4.86, 8.72, 6.04], "O30": [2.3, -0.27, 6.53], "O31": [1.18, 4.78, 11.86], "O32": [11.11, 1.17, 8.43], "O33": [9.11, 3.0, 8.17], "O34": [6.49, 0.84, 2.56], "O37": [5.53, 6.06, 6.54], "O38": [0.7, 1.23, 4.24], "O39": [3.94, 2.2, 5.28], "O40": [7.82, 6.43, 4.35], "O41": [9.45, 6.38, 1.57], "O42": [0.25, 0.37, 1.88], "O43": [7.88, 9.07, 0.94], "O44": [6.37, 3.1, 3.99], "O45": [4.71, 2.36, 1.84], "O46": [5.11, 7.28, 0.38], "O47": [6.28, 3.35, 6.64], "O48": [5.78, 1.92, 8.75], "O49": [8.78, 4.64, 10.48], "O50": [2.77, 6.75, 10.37], "O51": [8.16, 0.24, 8.17], "O52": [9.51, 8.82, 3.44], "O53": [3.41, 3.93, 10.09], "O54": [8.02, 3.21, 1.86], "O57": [8.2, 5.34, 7.64], "O58": [8.51, 11.99, 3.74], "O59": [10.76, 5.66, 7.03], "O60": [10.82, 6.47, 9.5], "O61": [2.06, 8.9, 8.66], "O62": [-0.28, 3.3, 2.64], "O63": [6.4, 8.57, 2.9], "O65": [1.96, 0.28, 10.04], "O66": [8.44, 4.17, 5.2], "O67": [9.99, 10.72, 5.81], "O68": [9.89, 8.85, 8.29], "O69": [0.08, 6.04, 4.07], "O70": [5.09, 6.02, 4.12], "Sn71": [1.72, 5.37, 3.01], "Sn72": [6.92, 5.58, 10.91], "Sn73": [9.16, 6.12, 5.8], "Sn74": [6.49, 2.25, 0.91], "Sn75": [8.64, 9.56, 6.79], "Sn76": [3.9, 7.08, 5.49], "Sn77": [6.38, 10.15, 1.56], "Sn78": [0.81, 10.24, 10.87], "Sn80": [7.18, 3.41, 8.42], "Sn81": [9.93, 4.81, 8.76], "Sn82": [3.66, 3.87, 1.08], "Sn84": [4.61, 2.23, 7.1], "Sn85": [6.66, 6.96, 8.03], "Sn86": [0.93, 1.1, 6.23], "Sn87": [2.82, 10.67, 8.11], "Sn89": [3.81, 5.5, 8.94], "Sn90": [6.41, 4.82, 5.11], "Sn91": [4.87, 1.54, 3.71], "Sn92": [0.71, 8.0, 4.12], "Sn95": [10.04, 10.77, 3.73], "Sn96": [6.28, -0.1, 8.98], "Sn98": [1.84, 2.42, 9.66], "Sn99": [9.4, 1.3, 9.41], "Sn100": [8.16, 7.52, 2.65], "Sn101": [8.47, 2.77, 3.79], "Sn104": [0.96, 7.67, 7.51], "Si105": [5.54, 10.11, 5.58]}}, {"charge": "−1", "unpaired_electrons": 1, "carriers": "some trapped elsewhere in the film", "formation_energy_in_r2scan_ev": -0.2, "correction_included_in_hse06_ev": 0.29, "bonds_of_the_added_Si": "O at 1.61, O at 1.62, O at 1.64, O at 1.71 Å", "atoms_with_most_spin": [{"atom": "Sn101", "spin": 0.45, "from_the_added_atom_angstrom": 4.5, "bonds": "O at 2.12, O at 2.14, O at 2.15, O at 2.23, O at 2.42 Å"}, {"atom": "O66", "spin": 0.14, "from_the_added_atom_angstrom": 5.9, "bonds": "Sn at 2.08, Sn at 2.13, Sn at 2.15 Å"}, {"atom": "O58", "spin": 0.12, "from_the_added_atom_angstrom": 4.3, "bonds": "Sn at 1.95, Sn at 2.09, Sn at 2.42 Å"}], "other_minima": [{"uncorrected_energy_over_this_in_hse06_ev": -0.17, "unpaired_electrons": 1, "carriers": "some spread over the cell"}], "unpaired_electrons_tried_in_either_method": [1], "starts": {"HSE06": 3, "r²SCAN": 25}, "largest_force_ev_per_angstrom": 0.022, "relaxed_positions_of_atoms_that_moved_over_0.15_angstrom": {"O1": [1.0, 2.98, 5.74], "O3": [6.82, -0.63, 5.86], "O4": [7.69, 2.14, 10.21], "O5": [7.83, 6.99, 9.75], "O6": [4.3, 10.14, 9.36], "O7": [2.74, 3.29, 3.08], "O9": [3.49, 5.5, 1.99], "O10": [7.41, 8.11, 6.6], "O12": [10.44, 2.37, 10.76], "O13": [3.72, 4.11, 7.37], "O14": [6.1, 5.03, 9.11], "O15": [4.89, 7.35, 8.87], "O16": [4.53, 10.61, 4.17], "O17": [10.02, 7.77, 5.97], "O18": [1.08, 3.97, 8.48], "O19": [4.71, 0.03, 7.16], "O20": [2.13, 2.66, 0.65], "O21": [1.93, 7.97, 5.65], "O22": [6.93, 9.23, 9.16], "O23": [4.71, 9.71, 1.38], "O24": [5.77, 4.15, 0.51], "O25": [6.51, 0.35, 0.45], "O28": [2.91, 0.73, 2.86], "O29": [4.64, 8.73, 6.11], "O30": [2.0, -0.31, 6.44], "O31": [0.96, 4.77, 11.07], "O32": [10.87, 1.13, 8.26], "O33": [8.95, 3.09, 8.22], "O34": [6.2, 1.09, 2.97], "O37": [5.48, 6.04, 6.65], "O39": [3.74, 2.1, 5.39], "O40": [7.78, 6.39, 4.45], "O41": [9.4, 6.28, 1.6], "O42": [0.35, 0.31, 1.7], "O43": [7.79, 8.93, 1.04], "O44": [5.95, 3.33, 3.97], "O45": [4.61, 2.24, 1.54], "O46": [5.06, 7.22, 0.48], "O47": [6.23, 3.22, 6.74], "O48": [5.58, 1.83, 8.91], "O51": [7.94, 0.28, 8.27], "O54": [8.15, 3.02, 2.06], "O55": [2.63, 6.38, 7.4], "O57": [8.24, 5.6, 7.49], "O58": [8.27, 11.18, 2.85], "O59": [10.76, 5.47, 6.97], "O62": [0.25, 3.7, 2.46], "O63": [6.41, 8.52, 3.11], "O65": [1.94, 0.38, 9.95], "O66": [8.25, 4.02, 5.14], "O67": [9.7, 10.74, 5.58], "O69": [0.08, 5.89, 4.05], "O70": [5.02, 6.08, 4.23], "Sn71": [1.73, 5.1, 3.09], "Sn72": [6.92, 5.64, 10.93], "Sn73": [9.24, 5.83, 5.69], "Sn74": [6.54, 2.3, 1.07], "Sn75": [8.35, 9.8, 6.73], "Sn76": [3.76, 7.05, 5.59], "Sn77": [6.59, 10.27, 2.0], "Sn80": [7.02, 3.29, 8.59], "Sn81": [9.85, 4.87, 8.75], "Sn82": [3.74, 3.89, 0.9], "Sn84": [4.51, 2.21, 7.15], "Sn85": [6.71, 7.02, 8.01], "Sn86": [0.69, 1.08, 6.08], "Sn87": [2.77, 10.75, 7.97], "Sn89": [3.81, 5.62, 8.85], "Sn90": [6.36, 4.9, 5.19], "Sn91": [4.39, 1.93, 3.59], "Sn95": [10.04, 10.59, 3.45], "Sn96": [6.19, -0.08, 9.39], "Sn97": [1.34, 1.95, 2.41], "Sn98": [1.74, 2.5, 9.67], "Sn99": [9.34, 1.26, 9.44], "Sn100": [8.12, 7.43, 2.68], "Sn101": [7.8, 2.25, 4.01], "Si105": [5.18, 10.17, 5.61]}}, {"charge": "−2", "unpaired_electrons": 0, "carriers": "some trapped elsewhere in the film", "formation_energy_in_r2scan_ev": 1.39, "correction_included_in_hse06_ev": 0.78, "bonds_of_the_added_Si": "O at 1.61, O at 1.62, O at 1.64, O at 1.71 Å", "trapped_pairs": [{"what": "a pair of electrons", "mainly_on": [{"atom": "Sn101", "share": 0.39, "from_the_added_atom_angstrom": 4.5, "bonds": "O at 2.20, O at 2.25, O at 2.34, O at 2.45 Å"}, {"atom": "O66", "share": 0.12, "from_the_added_atom_angstrom": 6.0, "bonds": "Sn at 2.03, Sn at 2.05, Sn at 2.20 Å"}, {"atom": "O58", "share": 0.11, "from_the_added_atom_angstrom": 4.4, "bonds": "Sn at 1.92, Sn at 2.01 Å"}]}], "unpaired_electrons_tried_in_either_method": [0, 2], "starts": {"HSE06": 1, "r²SCAN": 46}, "largest_force_ev_per_angstrom": 0.039, "relaxed_positions_of_atoms_that_moved_over_0.15_angstrom": {"O1": [0.99, 2.99, 5.74], "O3": [6.82, -0.65, 5.87], "O4": [7.7, 2.11, 10.24], "O5": [7.82, 6.99, 9.76], "O6": [4.31, 10.14, 9.36], "O7": [2.78, 3.29, 3.1], "O9": [3.51, 5.5, 1.99], "O10": [7.44, 8.1, 6.59], "O12": [10.47, 2.35, 10.75], "O13": [3.72, 4.12, 7.38], "O14": [6.1, 5.03, 9.11], "O15": [4.89, 7.36, 8.87], "O16": [4.53, 10.59, 4.19], "O17": [10.05, 7.83, 5.97], "O18": [1.07, 3.97, 8.47], "O19": [4.71, 0.03, 7.18], "O20": [2.18, 2.66, 0.66], "O21": [1.94, 7.97, 5.65], "O22": [6.94, 9.23, 9.14], "O23": [4.7, 9.68, 1.37], "O24": [5.81, 4.13, 0.5], "O25": [6.52, 0.33, 0.46], "O28": [2.97, 0.74, 2.86], "O29": [4.65, 8.73, 6.14], "O30": [2.02, -0.31, 6.44], "O31": [0.95, 4.75, 11.04], "O32": [10.85, 1.09, 8.22], "O33": [8.94, 3.1, 8.24], "O34": [6.23, 1.05, 2.98], "O35": [6.76, 6.09, 1.99], "O36": [2.91, 1.72, 8.21], "O37": [5.5, 6.05, 6.65], "O39": [3.75, 2.09, 5.39], "O40": [7.8, 6.47, 4.42], "O43": [7.75, 8.84, 1.0], "O44": [5.98, 3.35, 4.01], "O45": [4.67, 2.26, 1.56], "O46": [5.05, 7.21, 0.46], "O47": [6.25, 3.2, 6.8], "O48": [5.56, 1.81, 8.95], "O51": [7.94, 0.28, 8.28], "O54": [8.21, 3.07, 2.09], "O55": [2.65, 6.4, 7.41], "O57": [8.29, 5.69, 7.55], "O58": [8.32, 11.03, 2.67], "O59": [10.78, 5.53, 6.98], "O62": [0.29, 3.71, 2.46], "O63": [6.4, 8.51, 3.1], "O65": [1.93, 0.4, 9.94], "O66": [8.25, 4.18, 5.28], "O67": [9.69, 10.73, 5.55], "O70": [5.02, 6.12, 4.23], "Sn71": [1.75, 5.09, 3.1], "Sn72": [6.93, 5.64, 10.94], "Sn73": [9.23, 5.93, 5.7], "Sn74": [6.62, 2.27, 1.16], "Sn75": [8.36, 9.8, 6.73], "Sn76": [3.77, 7.05, 5.6], "Sn77": [6.6, 10.25, 1.98], "Sn80": [7.01, 3.27, 8.65], "Sn81": [9.84, 4.89, 8.75], "Sn82": [3.8, 3.89, 0.91], "Sn84": [4.52, 2.22, 7.16], "Sn85": [6.72, 7.04, 8.02], "Sn86": [0.7, 1.07, 6.06], "Sn87": [2.77, 10.77, 7.97], "Sn89": [3.84, 5.62, 8.85], "Sn90": [6.38, 4.96, 5.17], "Sn91": [4.47, 1.93, 3.61], "Sn92": [0.7, 7.86, 4.03], "Sn95": [10.03, 10.58, 3.41], "Sn96": [6.2, -0.08, 9.41], "Sn97": [1.39, 1.95, 2.42], "Sn98": [1.77, 2.54, 9.7], "Sn100": [8.13, 7.45, 2.65], "Sn101": [7.93, 2.25, 4.26], "Si105": [5.18, 10.16, 5.62]}}]}